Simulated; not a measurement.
{"formula": "MnVO4·H2O", "space_group": "C2/c", "property": "Bader charges", "method": {"name": "r²SCAN+U (U = 1.7 eV on Mn and 1 eV on V), with Bader's analysis of the density", "program": "our DFT code", "known_error": "In our tests on over 100 crystals, our DFT code's and VASP's mean charges of an element differed by 0.01 e in the median, and by about 0.3 e at most, in perchlorates, where our DFT code's match a calculation with all the electrons."}, "notes": ["Sites are numbered by element in the order of the structure's list, and are given only where an element's atoms differ by 0.05 e or more.", "A Bader charge is not an oxidation state: in a salt it's usually smaller, and in an alloy it also counts how the atoms share the space.", "Our own script averages the atoms' charges, and gives any maximum of the density on a bond between two like atoms of a non-metal or metalloid to those atoms.", "The remaining notes are on the crystal's structure and ground state.", "In our tests on oxides, the gap in r²SCAN with a U missed measured ones by 0.5 eV on average, and was about as often too wide as too narrow.", "r²SCAN+U can choose the wrong magnetic order, or give one to a crystal that really has none."], "structure": {"cell": {"a": 7.061, "b": 8.052, "c": 7.656, "beta": 112.37}, "sites": [["Mn", "4c", 0.25, 0.25, 0], ["V", "4e", 0, 0.0699, 0.25], ["O", "4e", 0, 0.6037, 0.25], ["O", "8f", 0.0411, 0.1895, 0.0846], ["O", "8f", 0.2133, 0.0515, 0.8546], ["H", "8f", 0.0798, 0.4694, 0.7005]], "relaxed_in": "r²SCAN+U (U = 1.7 eV on Mn and 1 eV on V)", "starting_structure": "a calculated one from the Open Quantum Materials Database"}, "values": {"mean_charges_e": {"Mn": 1.91, "V": 2.32, "O": -1.1, "H": 0.64}, "charges_of_unlike_sites_e": {"O1": -1.26, "O2": -1.05, "O3": -1.07}, "mean_basin_volumes_Å3": {"Mn": 8.2, "V": 7.5, "O": 16.2, "H": 1.8}}, "ground_state": {"method": "r²SCAN+U", "program": "our DFT code", "energy_above_hull_meV_per_atom": 0, "magnetic_order": "antiferromagnetic"}, "run_times": {"this_property": ["Our DFT code, r²SCAN+U single point with Bader charges (36 atoms, 96 k-points, spin-polarised): 55 s on 16 vCPUs (Intel Xeon)."]}}